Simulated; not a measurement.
{"formula": "LaFeO3", "space_group": "Pnma", "property": "relaxed structure and ground state", "method": {"name": "PBE+U (U = 3.5 eV on Fe)", "program": "dft", "in_general": "The crystal is relaxed with density functional theory in a plane-wave PAW code, using PBE+U, with spin. That is PBE, a GGA functional, with Dudarev's U of 2.4 eV on V, 2.8 eV on Cr, 3.9 eV on Mn, 3.5 eV on Fe, 3.32 eV on Co, 6.2 eV on Ni, 4.38 eV on Mo and 6.2 eV on W. DFT starts from a learned potential's guess (PET-MAD or PET-OMat) where that lies near the starting structure, and from the starting structure too where the guess goes far. A few collinear magnetic orders are tried wherever a moment survives, and the relaxation keeps the starting symmetry unless such an order, or an order of the orbitals, lowers it. All this is at 0 K, for perfectly ordered crystals, without zero-point energy, spin–orbit coupling or long-range dispersion forces. Each U acts on the metal's d orbitals, made orthogonal to its neighbours' orbitals. The values are those that Wang et al. use (2021, Sci. Rep. 11, 15496), but we refitted V's, Cr's and Fe's to measured enthalpies, since theirs act on other orbitals and are too strong on these. With a U the d electrons can settle in several states. So where a magnetic ion's electrons have a choice of orbitals, or a magnet has little or no gap, the DFT code searches for the lowest state within the cell. Where its orbitals have less symmetry than the crystal, the atoms are free to follow.", "caveats": ["The reference energies of O₂, F₂, Cl₂ and each metal with a U, and most values of U, were fitted to measured formation enthalpies, which may have included this crystal's."]}, "structure": {"cell": {"a": 5.666, "b": 7.927, "c": 5.582}, "sites": [["La", "4c", 0.0411, 0.25, 0.4909], ["Fe", "4a", 0, 0, 0], ["O", "4c", 0.4786, 0.25, 0.5824], ["O", "8d", 0.2104, 0.544, 0.7111]], "relaxed_in": "PBE+U (U = 3.5 eV on Fe)", "starting_structure": "a measured one from the Crystallography Open Database", "before_relaxation": {"space_group": "Pnma", "cell": {"a": 5.565, "b": 7.852, "c": 5.555}, "sites": [["La", "4c", 0.0289, 0.25, 0.4933], ["Fe", "4a", 0, 0, 0], ["O", "4c", 0.486, 0.25, 0.5741], ["O", "8d", 0.2173, 0.5394, 0.7182]]}}, "values": {"volume_Å3_per_atom": 12.53, "density_g_per_cm3": 6.43, "formation_energy_eV_per_atom": -2.762, "band_gap_eV": 2.1, "least_direct_gap_eV": 2.1, "magnetic_order": "antiferromagnetic", "net_spin_moment_μB_per_formula_unit": 0.0, "largest_atomic_spin_moment_μB": 3.83}, "measured": ["Measured at 275 K: a = 5.565 Å, b = 7.852 Å and c = 5.555 Å (Dixon et al., Journal of Solid State Chemistry, 2015; COD 1561805). The relaxed volume is 3.3% larger. In the measured cell, the relaxed fractional coordinates put every atom within 0.07 Å of its measured place."], "notes_on_the_results": {"notes": ["Relaxed LaFeO₃: space group Pnma, 20 atoms in the primitive cell, 12.53 Å³ per atom, 6.43 g/cm³", "Neighbours: La has 8 O at 2.41 to 2.80 Å [2 more O at 3.22 to 3.23 Å]. Fe has 6 O (4 at 2.04 and 2 at 2.05 Å) [FeO₆ octahedron]. O1 has 2 Fe at 2.04 Å (153° apart) and 2 La at 2.41 and 2.53 Å. O2 has 2 Fe at 2.04 and 2.05 Å (154° apart) and 3 La (1 at 2.44, 1 at 2.66 and 1 at 2.80 Å). The shortest La–Fe distance is 3.27 Å, La–La 3.91 Å and Fe–Fe 3.96 Å.", "Formation energy: −2.762 eV per atom, from double hcp La (space group P6_3/mmc), Fe's fitted energy and O₂'s fitted energy.", "Magnetism: antiferromagnetic, with no net moment. Spins are opposed in all of the Fe–Fe pairs at 3.97 Å and in none at 5.58 Å. The spins form alternating (110) layers, 2.3 Å apart. The pairs that O bridges at over 140° are Fe–O–Fe at 3.97 Å (153 to 154°), all opposed. The moments within atomic spheres, whose radii are about 0.4 of each atom's shortest bond and so grow with it, are Fe ±3.83 μB.", "This is the lowest state found from 18 collinear starts. On the structure relaxed from parallel spins, rougher runs with fewer k-points give the states these energies in meV per Fe, by the share of Fe–Fe pairs that are opposed: this order (all at 3.98 Å, all at 3.99 Å and none at 5.60 Å), −257; half at 3.98 Å, all at 3.99 Å and none at 5.60 Å, −221; none at 3.98 Å, all at 3.99 Å and none at 5.60 Å, −184; all at 3.98 Å, half at 3.99 Å and none at 5.60 Å, −182; parallel, 0. With each relaxed and with the full k-points, this state lies 265 meV per Fe below parallel spins. The list leaves out further states, from −181 up.", "Occupations of the d shells' natural orbitals, out of 1 for each spin, with U = 3.5 eV on Fe: Fe, majority 1.00 × 3, 0.99, 0.98 and minority 0.31, 0.30, 0.11, 0.10 × 2.", "Band gap (PBE+U): 2.10 eV, direct, at the zone-boundary point k = (0, 0.5, 0.5). Here k is in the reciprocal axes of the conventional cell."]}, "run_times": {"this_calculation": ["PBE+U single point, 15 runs: from 12 s (20 atoms, 36 k-points, spin-polarised) to 55 s (40 atoms, 32 k-points, spin-polarised, light settings) on 4 vCPUs, summing to 8.2 min.", "PBE+U single point, 11 runs (spin-polarised): from 12 s (20 atoms, 192 k-points) to 26 s (40 atoms, 36 k-points, light settings) on 16 vCPUs, summing to 3.3 min.", "PBE+U search for the lowest filling of the orbitals (20 atoms, 18 k-points, spin-polarised, light settings): 43 s on 4 vCPUs (Intel Xeon).", "PBE+U relaxation, 2 runs (20 atoms, spin-polarised): 7 s (36 k-points, 5 steps) and 16 s (90 k-points, 6 steps) on 16 vCPUs.", "PBE+U single point with band energies, 2 runs (20 atoms, 150 k-points, spin-polarised): 15 s (bands at 92 k-points) and 44 s (bands at 46 k-points) on 16 vCPUs (AMD EPYC).", "Together these used 1.8 vCPU-hours."]}}